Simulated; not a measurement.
{"material": "amorphous B₀.₉Ti₀.₁O₁.₅₅ on GaN", "family": "amorphous insulators on GaN and silicon carbide", "design": {"channel": "GaN", "host": "B", "guest": "Ti", "share": 0.1, "nitrogen": 0}, "what": "one periodic stack of amorphous B₀.₉Ti₀.₁O₁.₅₅ and GaN(0001), with two interfaces", "formula": "Ga120Ti5B46H18N120O88", "method": "Quenched from the melt with the learned potential PET-MAD, and partly relaxed in r²SCAN with the channel's inner planes held. The barriers use this stack's line-up, HSE06 edges for the channel, and dielectric-dependent PBE0 edges for the vibrating glass. The channel is two mirrored halves, whose backs are capped with hydrogen and face each other across a gap.", "check_against_measurements": {"summary": "Barriers for holes were compared with 18 photoemission values from three groups, mostly of simple oxides on GaN. A change of insulator within one group's values was 0.63 eV off, against 1.03 eV for predicting no change, but among the metal oxides alone it was hardly better than predicting no change. Barriers for electrons failed the same check (1.6 eV off, no better than no change), and oxynitrides, the interface's own dipole and the other properties are unchecked.", "properties": {"barrier for holes": {"bar": "missed, with an error in a change of 0.63 eV, where 0.5 was allowed and predicting no change gives 1.03", "least_change_taken_as_resolved": "0.65 eV"}}, "failed": {"barrier for electrons": "an error in a change of 1.63 eV, against a bar of 0.50 and 1.60 for predicting no change"}}, "caveats": ["The hybrid's gaps of these glasses can miss those of real films by about 2 eV either way. Silica's is 9.9 eV against a measured 8.9 (Afanas'ev and Stesmans, 2000), and MgO's barriers on GaN are 2.3 eV for holes and 0.1 for electrons, against a measured 1.2 and 2.8 (Supardan and colleagues, 2019)."], "caution": "Some of these results are doubtful; see the notes after them.", "quench_ps": 13.8, "barriers_ev": {"electrons": 3.934, "holes": 1.586}, "r2scan_gap_at_one_k_point_ev": 1.888, "largest_force_left_ev_angstrom": 0.208, "structure_from_learned_potential": {"lattice_angstrom": [[9.567, 5.524, 0.0], [-9.567, 5.524, 0.0], [0.0, 0.0, 50.587]], "sites_fractional": [["Ga", 0.9991, 0.499, 0.5537], ["Ga", 0.1634, 0.8282, 0.5531], ["Ga", 0.001, 0.9929, 0.5541], ["Ga", 0.1581, 0.3212, 0.5567], ["Ga", 0.3317, 0.662, 0.5553], ["Ga", 0.33, 0.1601, 0.5547], ["Ga", 0.5017, 0.493, 0.556], ["Ga", 0.6646, 0.8263, 0.5535], ["Ga", 0.4953, 0.9927, 0.5552], ["Ga", 0.6661, 0.3352, 0.5526], ["Ga", 0.8336, 0.6623, 0.5544], ["Ga", 0.835, 0.165, 0.5488], ["N", 0.1676, 0.6611, 0.5412], ["N", 0.3334, 0.996, 0.5416], ["N", 0.1653, 0.1627, 0.5418], ["N", 0.3303, 0.4911, 0.5449], ["N", 0.4982, 0.8284, 0.542], ["N", 0.4946, 0.3276, 0.5413], ["N", 0.6641, 0.6587, 0.5416], ["N", 0.8332, 0.9966, 0.5423], ["N", 0.6644, 0.1625, 0.5433], ["N", 0.8353, 0.4986, 0.5407], ["N", 0.9974, 0.826, 0.5405], ["N", 0.9997, 0.3319, 0.5414], ["Ga", 0.1672, 0.6662, 0.5031], ["Ga", 0.3332, 0.9998, 0.5033], ["Ga", 0.1671, 0.1666, 0.5036], ["Ga", 0.3331, 0.4986, 0.5046], ["Ga", 0.4991, 0.8323, 0.5034], ["Ga", 0.4983, 0.333, 0.5032], ["Ga", 0.6662, 0.6645, 0.5033], ["Ga", 0.8338, 0.9981, 0.5027], ["Ga", 0.6648, 0.166, 0.5029], ["Ga", 0.8344, 0.501, 0.5028], ["Ga", 0.9996, 0.8319, 0.5028], ["Ga", 0.002, 0.3351, 0.5026], ["N", 0.0, 0.5, 0.4907], ["N", 0.1667, 0.8333, 0.4907], ["N", 0.0, 0.0, 0.4907], ["N", 0.1667, 0.3333, 0.4907], ["N", 0.3333, 0.6667, 0.4907], ["N", 0.3333, 0.1667, 0.4907], ["N", 0.5, 0.5, 0.4907], ["N", 0.6667, 0.8333, 0.4907], ["N", 0.5, 0.0, 0.4907], ["N", 0.6667, 0.3333, 0.4907], ["N", 0.8333, 0.6667, 0.4907], ["N", 0.8333, 0.1667, 0.4907], ["Ga", 0.0, 0.5, 0.452], ["Ga", 0.1667, 0.8333, 0.452], ["Ga", 0.0, 0.0, 0.452], ["Ga", 0.1667, 0.3333, 0.452], ["Ga", 0.3333, 0.6667, 0.452], ["Ga", 0.3333, 0.1667, 0.452], ["Ga", 0.5, 0.5, 0.452], ["Ga", 0.6667, 0.8333, 0.452], ["Ga", 0.5, 0.0, 0.452], ["Ga", 0.6667, 0.3333, 0.452], ["Ga", 0.8333, 0.6667, 0.452], ["Ga", 0.8333, 0.1667, 0.452], ["N", 0.1667, 0.6667, 0.4393], ["N", 0.3333, 1.0, 0.4393], ["N", 0.1667, 0.1667, 0.4393], ["N", 0.3333, 0.5, 0.4393], ["N", 0.5, 0.8333, 0.4393], ["N", 0.5, 0.3333, 0.4393], ["N", 0.6667, 0.6667, 0.4393], ["N", 0.8333, 1.0, 0.4393], ["N", 0.6667, 0.1667, 0.4393], ["N", 0.8333, 0.5, 0.4393], ["N", 0.0, 0.8333, 0.4393], ["N", 1.0, 0.3333, 0.4393], ["Ga", 0.1667, 0.6667, 0.4006], ["Ga", 0.3333, 1.0, 0.4006], ["Ga", 0.1667, 0.1667, 0.4006], ["Ga", 0.3333, 0.5, 0.4006], ["Ga", 0.5, 0.8333, 0.4006], ["Ga", 0.5, 0.3333, 0.4006], ["Ga", 0.6667, 0.6667, 0.4006], ["Ga", 0.8333, 1.0, 0.4006], ["Ga", 0.6667, 0.1667, 0.4006], ["Ga", 0.8333, 0.5, 0.4006], ["Ga", 0.0, 0.8333, 0.4006], ["Ga", 1.0, 0.3333, 0.4006], ["N", 0.0, 0.5, 0.388], ["N", 0.1667, 0.8333, 0.388], ["N", 0.0, 0.0, 0.388], ["N", 0.1667, 0.3333, 0.388], ["N", 0.3333, 0.6667, 0.388], ["N", 0.3333, 0.1667, 0.388], ["N", 0.5, 0.5, 0.388], ["N", 0.6667, 0.8333, 0.388], ["N", 0.5, 0.0, 0.388], ["N", 0.6667, 0.3333, 0.388], ["N", 0.8333, 0.6667, 0.388], ["N", 0.8333, 0.1667, 0.388], ["Ga", 0.0, 0.5, 0.3493], ["Ga", 0.1667, 0.8333, 0.3493], ["Ga", 0.0, 0.0, 0.3493], ["Ga", 0.1667, 0.3333, 0.3493], ["Ga", 0.3333, 0.6667, 0.3493], ["Ga", 0.3333, 0.1667, 0.3493], ["Ga", 0.5, 0.5, 0.3493], ["Ga", 0.6667, 0.8333, 0.3493], ["Ga", 0.5, 0.0, 0.3493], ["Ga", 0.6667, 0.3333, 0.3493], ["Ga", 0.8333, 0.6667, 0.3493], ["Ga", 0.8333, 0.1667, 0.3493], ["N", 0.1667, 0.6667, 0.3366], ["N", 0.3333, 1.0, 0.3366], ["N", 0.1667, 0.1667, 0.3366], ["N", 0.3333, 0.5, 0.3366], ["N", 0.5, 0.8333, 0.3366], ["N", 0.5, 0.3333, 0.3366], ["N", 0.6667, 0.6667, 0.3366], ["N", 0.8333, 1.0, 0.3366], ["N", 0.6667, 0.1667, 0.3366], ["N", 0.8333, 0.5, 0.3366], ["N", 0.0, 0.8333, 0.3366], ["N", 1.0, 0.3333, 0.3366], ["H", 0.3333, 1.0, 0.3165], ["H", 0.1667, 0.1667, 0.3165], ["H", 0.3333, 0.5, 0.3165], ["H", 0.5, 0.8333, 0.3165], ["H", 0.6667, 0.6667, 0.3165], ["H", 0.6667, 0.1667, 0.3165], ["H", 0.8333, 0.5, 0.3165], ["H", 0.0, 0.8333, 0.3165], ["H", 1.0, 0.3333, 0.3165], ["Ga", 0.9999, 0.5012, 0.0006], ["Ga", 0.1683, 0.8352, 0.0011], ["Ga", 0.0016, 0.9974, 0.9999], ["Ga", 0.1621, 0.3268, 0.0015], ["Ga", 0.3332, 0.6604, 0.9994], ["Ga", 0.3353, 0.1687, 0.0021], ["Ga", 0.4981, 0.502, 0.9994], ["Ga", 0.6781, 0.8367, 0.9978], ["Ga", 0.4912, 0.9892, 0.9988], ["Ga", 0.6691, 0.3375, 0.9993], ["Ga", 0.8315, 0.6597, 0.9992], ["Ga", 0.8324, 0.1666, 0.0065], ["N", 0.1715, 0.6691, 0.0124], ["N", 0.3353, 0.0019, 0.0139], ["N", 0.1639, 0.1632, 0.0134], ["N", 0.3294, 0.4952, 0.0135], ["N", 0.5044, 0.8276, 0.0107], ["N", 0.5022, 0.3372, 0.0124], ["N", 0.6677, 0.6673, 0.0118], ["N", 0.838, 0.0023, 0.0135], ["N", 0.6605, 0.1617, 0.0108], ["N", 0.836, 0.4982, 0.0138], ["N", 0.9972, 0.8294, 0.0122], ["N", 0.9973, 0.3332, 0.0143], ["Ga", 0.1679, 0.6673, 0.0512], ["Ga", 0.3336, 0.0002, 0.0518], ["Ga", 0.1659, 0.1661, 0.0517], ["Ga", 0.3335, 0.4999, 0.0515], ["Ga", 0.5009, 0.832, 0.0503], ["Ga", 0.5006, 0.3347, 0.0511], ["Ga", 0.6669, 0.6668, 0.0506], ["Ga", 0.8339, 0.9985, 0.0521], ["Ga", 0.6638, 0.1662, 0.0513], ["Ga", 0.834, 0.5002, 0.0516], ["Ga", 0.9993, 0.8322, 0.051], ["Ga", 0.001, 0.3349, 0.0525], ["N", 0.0, 0.5, 0.064], ["N", 0.1667, 0.8333, 0.064], ["N", 0.0, 0.0, 0.064], ["N", 0.1667, 0.3333, 0.064], ["N", 0.3333, 0.6667, 0.064], ["N", 0.3333, 0.1667, 0.064], ["N", 0.5, 0.5, 0.064], ["N", 0.6667, 0.8333, 0.064], ["N", 0.5, 0.0, 0.064], ["N", 0.6667, 0.3333, 0.064], ["N", 0.8333, 0.6667, 0.064], ["N", 0.8333, 0.1667, 0.064], ["Ga", 0.0, 0.5, 0.1027], ["Ga", 0.1667, 0.8333, 0.1027], ["Ga", 0.0, 0.0, 0.1027], ["Ga", 0.1667, 0.3333, 0.1027], ["Ga", 0.3333, 0.6667, 0.1027], ["Ga", 0.3333, 0.1667, 0.1027], ["Ga", 0.5, 0.5, 0.1027], ["Ga", 0.6667, 0.8333, 0.1027], ["Ga", 0.5, 0.0, 0.1027], ["Ga", 0.6667, 0.3333, 0.1027], ["Ga", 0.8333, 0.6667, 0.1027], ["Ga", 0.8333, 0.1667, 0.1027], ["N", 0.1667, 0.6667, 0.1153], ["N", 0.3333, 1.0, 0.1153], ["N", 0.1667, 0.1667, 0.1153], ["N", 0.3333, 0.5, 0.1153], ["N", 0.5, 0.8333, 0.1153], ["N", 0.5, 0.3333, 0.1153], ["N", 0.6667, 0.6667, 0.1153], ["N", 0.8333, 1.0, 0.1153], ["N", 0.6667, 0.1667, 0.1153], ["N", 0.8333, 0.5, 0.1153], ["N", 0.0, 0.8333, 0.1153], ["N", 1.0, 0.3333, 0.1153], ["Ga", 0.1667, 0.6667, 0.154], ["Ga", 0.3333, 1.0, 0.154], ["Ga", 0.1667, 0.1667, 0.154], ["Ga", 0.3333, 0.5, 0.154], ["Ga", 0.5, 0.8333, 0.154], ["Ga", 0.5, 0.3333, 0.154], ["Ga", 0.6667, 0.6667, 0.154], ["Ga", 0.8333, 1.0, 0.154], ["Ga", 0.6667, 0.1667, 0.154], ["Ga", 0.8333, 0.5, 0.154], ["Ga", 0.0, 0.8333, 0.154], ["Ga", 1.0, 0.3333, 0.154], ["N", 0.0, 0.5, 0.1667], ["N", 0.1667, 0.8333, 0.1667], ["N", 0.0, 0.0, 0.1667], ["N", 0.1667, 0.3333, 0.1667], ["N", 0.3333, 0.6667, 0.1667], ["N", 0.3333, 0.1667, 0.1667], ["N", 0.5, 0.5, 0.1667], ["N", 0.6667, 0.8333, 0.1667], ["N", 0.5, 0.0, 0.1667], ["N", 0.6667, 0.3333, 0.1667], ["N", 0.8333, 0.6667, 0.1667], ["N", 0.8333, 0.1667, 0.1667], ["Ga", 0.0, 0.5, 0.2054], ["Ga", 0.1667, 0.8333, 0.2054], ["Ga", 0.0, 0.0, 0.2054], ["Ga", 0.1667, 0.3333, 0.2054], ["Ga", 0.3333, 0.6667, 0.2054], ["Ga", 0.3333, 0.1667, 0.2054], ["Ga", 0.5, 0.5, 0.2054], ["Ga", 0.6667, 0.8333, 0.2054], ["Ga", 0.5, 0.0, 0.2054], ["Ga", 0.6667, 0.3333, 0.2054], ["Ga", 0.8333, 0.6667, 0.2054], ["Ga", 0.8333, 0.1667, 0.2054], ["N", 0.1667, 0.6667, 0.218], ["N", 0.3333, 1.0, 0.218], ["N", 0.1667, 0.1667, 0.218], ["N", 0.3333, 0.5, 0.218], ["N", 0.5, 0.8333, 0.218], ["N", 0.5, 0.3333, 0.218], ["N", 0.6667, 0.6667, 0.218], ["N", 0.8333, 1.0, 0.218], ["N", 0.6667, 0.1667, 0.218], ["N", 0.8333, 0.5, 0.218], ["N", 0.0, 0.8333, 0.218], ["N", 1.0, 0.3333, 0.218], ["H", 0.3333, 1.0, 0.2382], ["H", 0.1667, 0.1667, 0.2382], ["H", 0.3333, 0.5, 0.2382], ["H", 0.5, 0.8333, 0.2382], ["H", 0.6667, 0.6667, 0.2382], ["H", 0.6667, 0.1667, 0.2382], ["H", 0.8333, 0.5, 0.2382], ["H", 0.0, 0.8333, 0.2382], ["H", 1.0, 0.3333, 0.2382], ["B", 0.7861, 0.1373, 0.8458], ["O", 0.7533, 0.387, 0.7855], ["O", 0.8719, 0.0027, 0.9253], ["O", 0.5865, 0.1952, 0.7025], ["Ti", 0.9442, 0.2173, 0.7655], ["B", 0.8526, 0.6484, 0.6155], ["O", 0.6095, 0.4335, 0.8817], ["O", 0.2865, 0.9536, 0.7427], ["B", 0.8934, 0.5621, 0.7011], ["O", 0.434, 0.9303, 0.9648], ["B", 0.2092, 0.2708, 0.7598], ["O", 0.8715, 0.0901, 0.8411], ["B", 0.3685, 0.5164, 0.9505], ["O", 0.1182, 0.2725, 0.7778], ["O", 0.7035, 0.9253, 0.6877], ["O", 0.8209, 0.7052, 0.8354], ["O", 0.9361, 0.7174, 0.7549], ["O", 0.7892, 0.5933, 0.6963], ["O", 0.6356, 0.9726, 0.6288], ["O", 0.6872, 0.3681, 0.9643], ["B", 0.4831, 0.4532, 0.7577], ["B", 0.9166, 0.827, 0.8242], ["B", 0.229, 0.9351, 0.7178], ["B", 0.8694, 0.9599, 0.9507], ["Ti", 0.3121, 0.8429, 0.6129], ["O", 0.1518, 0.1585, 0.7426], ["O", 0.2243, 0.6283, 0.6902], ["O", 0.6826, 0.7812, 0.773], ["O", 0.0438, 0.504, 0.9655], ["O", 0.6008, 0.1441, 0.7891], ["O", 0.3077, 0.1718, 0.9665], ["O", 0.2782, 0.2588, 0.7038], ["O", 0.3317, 0.006, 0.6252], ["O", 0.9861, 0.3537, 0.739], ["O", 0.1742, 0.0878, 0.6228], ["B", 0.595, 0.0393, 0.6117], ["O", 0.8136, 0.6235, 0.9642], ["O", 0.0206, 0.2242, 0.904], ["B", 0.6201, 0.1419, 0.7231], ["O", 0.1254, 0.3375, 0.9661], ["B", 0.87, 0.3417, 0.7273], ["O", 0.934, 0.0088, 0.6247], ["O", 0.5286, 0.4879, 0.5951], ["O", 0.6378, 0.9489, 0.7916], ["O", 0.4013, 0.1778, 0.6769], ["O", 0.4045, 0.8078, 0.6407], ["B", 0.5826, 0.3967, 0.6022], ["O", 0.7532, 0.2105, 0.7333], ["O", 0.3756, 0.542, 0.6862], ["O", 0.4939, 0.9597, 0.5921], ["O", 0.9508, 0.6166, 0.6229], ["B", 0.7238, 0.921, 0.7761], ["O", 0.1709, 0.0128, 0.7104], ["O", 0.6739, 0.3902, 0.586], ["O", 0.0008, 0.9933, 0.9621], ["O", 0.289, 0.5791, 0.962], ["O", 0.7299, 0.462, 0.8391], ["B", 0.7327, 0.2567, 0.789], ["O", 0.9984, 0.4879, 0.5896], ["O", 0.6226, 0.6617, 0.6883], ["O", 0.7475, 0.8919, 0.964], ["O", 0.4745, 0.5214, 0.9639], ["B", 0.2871, 0.0863, 0.6119], ["O", 0.6541, 0.812, 0.7288], ["O", 0.8173, 0.4643, 0.8848], ["O", 0.821, 0.6736, 0.5904], ["Ti", 0.2119, 0.3067, 0.905], ["O", 0.8586, 0.8336, 0.6835], ["B", 0.9392, 0.0812, 0.9037], ["B", 0.6707, 0.4453, 0.7833], ["B", 0.7497, 0.5727, 0.8243], ["O", 0.5629, 0.3976, 0.7661], ["B", 0.5302, 0.1893, 0.6785], ["O", 0.3206, 0.9894, 0.93], ["O", 0.4675, 0.7771, 0.7], ["O", 0.8512, 0.2467, 0.7914], ["B", 0.6256, 0.7216, 0.7491], ["B", 0.1103, 0.3097, 0.6137], ["O", 0.6055, 0.1971, 0.6568], ["B", 0.0452, 0.0201, 0.6107], ["B", 0.5368, 0.8368, 0.6366], ["O", 0.7064, 0.5602, 0.799], ["O", 0.5417, 0.5811, 0.7457], ["O", 0.162, 0.6213, 0.6228], ["O", 0.5274, 0.0212, 0.7353], ["B", 0.5563, 0.005, 0.7856], ["O", 0.2076, 0.1524, 0.9154], ["O", 0.4929, 0.4156, 0.6829], ["Ti", 0.2012, 0.047, 0.9436], ["B", 0.3555, 0.3716, 0.8496], ["B", 0.4964, 0.539, 0.6861], ["O", 0.7682, 0.6575, 0.6341], ["O", 0.3208, 0.4574, 0.9263], ["B", 0.9658, 0.1084, 0.644], ["B", 0.9467, 0.772, 0.7765], ["B", 0.3855, 0.2828, 0.6874], ["O", 0.9223, 0.0683, 0.6691], ["O", 0.0224, 0.6482, 0.6916], ["B", 0.7408, 0.4958, 0.9523], ["O", 0.2393, 0.844, 0.7013], ["B", 0.719, 0.4469, 0.8655], ["B", 0.2003, 0.1418, 0.7188], ["O", 0.5695, 0.7329, 0.6377], ["O", 0.4228, 0.9248, 0.7756], ["B", 0.3582, 0.6537, 0.692], ["O", 0.0295, 0.9585, 0.5872], ["O", 0.1851, 0.812, 0.5881], ["O", 0.8435, 0.0238, 0.7654], ["O", 0.4205, 0.3963, 0.8289], ["B", 0.4086, 0.9651, 0.7507], ["O", 0.6677, 0.8071, 0.5889], ["O", 0.0443, 0.2485, 0.637], ["O", 0.2804, 0.3463, 0.8709], ["O", 0.9238, 0.007, 0.8808], ["O", 0.6407, 0.1786, 0.612], ["B", 0.8278, 0.9398, 0.6799], ["B", 0.1629, 0.7063, 0.6947], ["O", 0.5603, 0.336, 0.6267], ["B", 0.7127, 0.4625, 0.9011], ["O", 0.225, 0.445, 0.6143], ["B", 0.6009, 0.2384, 0.6318], ["B", 0.9214, 0.0134, 0.8542], ["O", 0.8541, 0.4374, 0.7135], ["B", 0.2429, 0.5721, 0.6098], ["O", 0.0752, 0.2487, 0.5894], ["O", 0.713, 0.4963, 0.9259], ["O", 0.1899, 0.8743, 0.9653], ["Ti", 0.6456, 0.6787, 0.6119], ["B", 0.6069, 0.8181, 0.7038], ["B", 0.7639, 0.6958, 0.6888], ["B", 0.0319, 0.5752, 0.6103], ["O", 0.972, 0.8367, 0.7992], ["O", 0.7052, 0.1795, 0.8504], ["O", 0.9691, 0.9477, 0.8383], ["O", 0.3428, 0.3749, 0.7584], ["O", 0.3554, 0.1615, 0.5902], ["B", 0.1413, 0.4673, 0.9628], ["O", 0.3379, 0.6678, 0.5924], ["B", 0.3227, 0.9261, 0.9529]]}, "structure_after_r2scan": {"lattice_angstrom": [[9.567, 5.524, 0.0], [-9.567, 5.524, 0.0], [0.0, 0.0, 50.587]], "sites_fractional": [["Ga", 0.9997, 0.5018, 0.5539], ["Ga", 0.1649, 0.8305, 0.5529], ["Ga", 0.0018, 0.9954, 0.5551], ["Ga", 0.1584, 0.3241, 0.5562], ["Ga", 0.3336, 0.6657, 0.5553], ["Ga", 0.3311, 0.1633, 0.5549], ["Ga", 0.5025, 0.4961, 0.5564], ["Ga", 0.6662, 0.8292, 0.5538], ["Ga", 0.4959, 0.9954, 0.5557], ["Ga", 0.6665, 0.3377, 0.553], ["Ga", 0.8338, 0.6644, 0.5545], ["Ga", 0.8383, 0.1681, 0.5502], ["N", 0.1686, 0.6636, 0.5412], ["N", 0.335, 0.9993, 0.5417], ["N", 0.1653, 0.1641, 0.542], ["N", 0.3314, 0.4942, 0.5447], ["N", 0.4997, 0.8321, 0.5421], ["N", 0.4952, 0.3303, 0.5413], ["N", 0.6647, 0.6614, 0.5416], ["N", 0.8346, 0.9991, 0.5423], ["N", 0.6663, 0.1651, 0.5438], ["N", 0.8356, 0.5008, 0.5407], ["N", 0.9985, 0.8295, 0.5409], ["N", 0.0002, 0.3356, 0.541], ["Ga", 0.1672, 0.6663, 0.5032], ["Ga", 0.3336, 0.0004, 0.5034], ["Ga", 0.1669, 0.1665, 0.5038], ["Ga", 0.3333, 0.4989, 0.5047], ["Ga", 0.4993, 0.8329, 0.5036], ["Ga", 0.4984, 0.3333, 0.5034], ["Ga", 0.6662, 0.6649, 0.5035], ["Ga", 0.834, 0.9987, 0.5031], ["Ga", 0.6652, 0.1663, 0.5034], ["Ga", 0.8345, 0.5013, 0.503], ["Ga", 0.9996, 0.8324, 0.5031], ["Ga", 0.0016, 0.3353, 0.5027], ["N", 0.0, 0.5, 0.4907], ["N", 0.1667, 0.8333, 0.4907], ["N", 0.0, 0.0, 0.4907], ["N", 0.1667, 0.3333, 0.4907], ["N", 0.3333, 0.6667, 0.4907], ["N", 0.3333, 0.1667, 0.4907], ["N", 0.5, 0.5, 0.4907], ["N", 0.6667, 0.8333, 0.4907], ["N", 0.5, 0.0, 0.4907], ["N", 0.6667, 0.3333, 0.4907], ["N", 0.8333, 0.6667, 0.4907], ["N", 0.8333, 0.1667, 0.4907], ["Ga", 0.0, 0.5, 0.452], ["Ga", 0.1667, 0.8333, 0.452], ["Ga", 0.0, 0.0, 0.452], ["Ga", 0.1667, 0.3333, 0.452], ["Ga", 0.3333, 0.6667, 0.452], ["Ga", 0.3333, 0.1667, 0.452], ["Ga", 0.5, 0.5, 0.452], ["Ga", 0.6667, 0.8333, 0.452], ["Ga", 0.5, 0.0, 0.452], ["Ga", 0.6667, 0.3333, 0.452], ["Ga", 0.8333, 0.6667, 0.452], ["Ga", 0.8333, 0.1667, 0.452], ["N", 0.1667, 0.6667, 0.4393], ["N", 0.3333, 1.0, 0.4393], ["N", 0.1667, 0.1667, 0.4393], ["N", 0.3333, 0.5, 0.4393], ["N", 0.5, 0.8333, 0.4393], ["N", 0.5, 0.3333, 0.4393], ["N", 0.6667, 0.6667, 0.4393], ["N", 0.8333, 1.0, 0.4393], ["N", 0.6667, 0.1667, 0.4393], ["N", 0.8333, 0.5, 0.4393], ["N", 0.0, 0.8333, 0.4393], ["N", 1.0, 0.3333, 0.4393], ["Ga", 0.1667, 0.6667, 0.4006], ["Ga", 0.3333, 1.0, 0.4006], ["Ga", 0.1667, 0.1667, 0.4006], ["Ga", 0.3333, 0.5, 0.4006], ["Ga", 0.5, 0.8333, 0.4006], ["Ga", 0.5, 0.3333, 0.4006], ["Ga", 0.6667, 0.6667, 0.4006], ["Ga", 0.8333, 1.0, 0.4006], ["Ga", 0.6667, 0.1667, 0.4006], ["Ga", 0.8333, 0.5, 0.4006], ["Ga", 0.0, 0.8333, 0.4006], ["Ga", 1.0, 0.3333, 0.4006], ["N", 0.0, 0.5, 0.388], ["N", 0.1667, 0.8333, 0.388], ["N", 0.0, 0.0, 0.388], ["N", 0.1667, 0.3333, 0.388], ["N", 0.3333, 0.6667, 0.388], ["N", 0.3333, 0.1667, 0.388], ["N", 0.5, 0.5, 0.388], ["N", 0.6667, 0.8333, 0.388], ["N", 0.5, 0.0, 0.388], ["N", 0.6667, 0.3333, 0.388], ["N", 0.8333, 0.6667, 0.388], ["N", 0.8333, 0.1667, 0.388], ["Ga", 0.0, 0.5, 0.3493], ["Ga", 0.1667, 0.8333, 0.3493], ["Ga", 0.0, 0.0, 0.3493], ["Ga", 0.1667, 0.3333, 0.3493], ["Ga", 0.3333, 0.6667, 0.3493], ["Ga", 0.3333, 0.1667, 0.3493], ["Ga", 0.5, 0.5, 0.3493], ["Ga", 0.6667, 0.8333, 0.3493], ["Ga", 0.5, 0.0, 0.3493], ["Ga", 0.6667, 0.3333, 0.3493], ["Ga", 0.8333, 0.6667, 0.3493], ["Ga", 0.8333, 0.1667, 0.3493], ["N", 0.1667, 0.6667, 0.3366], ["N", 0.3333, 1.0, 0.3366], ["N", 0.1667, 0.1667, 0.3366], ["N", 0.3333, 0.5, 0.3366], ["N", 0.5, 0.8333, 0.3366], ["N", 0.5, 0.3333, 0.3366], ["N", 0.6667, 0.6667, 0.3366], ["N", 0.8333, 1.0, 0.3366], ["N", 0.6667, 0.1667, 0.3366], ["N", 0.8333, 0.5, 0.3366], ["N", 0.0, 0.8333, 0.3366], ["N", 1.0, 0.3333, 0.3366], ["H", 0.3333, 1.0, 0.3165], ["H", 0.1667, 0.1667, 0.3165], ["H", 0.3333, 0.5, 0.3165], ["H", 0.5, 0.8333, 0.3165], ["H", 0.6667, 0.6667, 0.3165], ["H", 0.6667, 0.1667, 0.3165], ["H", 0.8333, 0.5, 0.3165], ["H", 0.0, 0.8333, 0.3165], ["H", 1.0, 0.3333, 0.3165], ["Ga", 0.9999, 0.5013, 0.0005], ["Ga", 0.1681, 0.8355, 0.0006], ["Ga", 0.002, 0.9978, 0.9996], ["Ga", 0.1626, 0.3275, 0.0014], ["Ga", 0.3335, 0.6616, 0.9993], ["Ga", 0.3351, 0.1693, 0.0015], ["Ga", 0.4982, 0.5034, 0.9995], ["Ga", 0.6788, 0.8373, 0.9977], ["Ga", 0.4909, 0.9894, 0.9987], ["Ga", 0.6691, 0.3376, 0.9995], ["Ga", 0.8309, 0.6595, 0.9987], ["Ga", 0.8329, 0.167, 0.0062], ["N", 0.1716, 0.6698, 0.0123], ["N", 0.335, 0.0025, 0.0137], ["N", 0.164, 0.1636, 0.0133], ["N", 0.3294, 0.4961, 0.0136], ["N", 0.5051, 0.8285, 0.0107], ["N", 0.5019, 0.3378, 0.0124], ["N", 0.6684, 0.6683, 0.0119], ["N", 0.8388, 0.003, 0.0135], ["N", 0.6606, 0.1617, 0.0109], ["N", 0.8366, 0.499, 0.0137], ["N", 0.997, 0.8292, 0.0119], ["N", 0.9977, 0.3335, 0.0142], ["Ga", 0.168, 0.6675, 0.051], ["Ga", 0.3335, 0.0003, 0.0516], ["Ga", 0.1659, 0.1661, 0.0516], ["Ga", 0.3334, 0.4999, 0.0515], ["Ga", 0.501, 0.832, 0.0502], ["Ga", 0.5002, 0.3347, 0.051], ["Ga", 0.667, 0.6669, 0.0505], ["Ga", 0.8341, 0.9987, 0.052], ["Ga", 0.6637, 0.1661, 0.0512], ["Ga", 0.8342, 0.5006, 0.0515], ["Ga", 0.999, 0.832, 0.0508], ["Ga", 0.001, 0.335, 0.0524], ["N", 0.0, 0.5, 0.064], ["N", 0.1667, 0.8333, 0.064], ["N", 0.0, 0.0, 0.064], ["N", 0.1667, 0.3333, 0.064], ["N", 0.3333, 0.6667, 0.064], ["N", 0.3333, 0.1667, 0.064], ["N", 0.5, 0.5, 0.064], ["N", 0.6667, 0.8333, 0.064], ["N", 0.5, 0.0, 0.064], ["N", 0.6667, 0.3333, 0.064], ["N", 0.8333, 0.6667, 0.064], ["N", 0.8333, 0.1667, 0.064], ["Ga", 0.0, 0.5, 0.1027], ["Ga", 0.1667, 0.8333, 0.1027], ["Ga", 0.0, 0.0, 0.1027], ["Ga", 0.1667, 0.3333, 0.1027], ["Ga", 0.3333, 0.6667, 0.1027], ["Ga", 0.3333, 0.1667, 0.1027], ["Ga", 0.5, 0.5, 0.1027], ["Ga", 0.6667, 0.8333, 0.1027], ["Ga", 0.5, 0.0, 0.1027], ["Ga", 0.6667, 0.3333, 0.1027], ["Ga", 0.8333, 0.6667, 0.1027], ["Ga", 0.8333, 0.1667, 0.1027], ["N", 0.1667, 0.6667, 0.1153], ["N", 0.3333, 1.0, 0.1153], ["N", 0.1667, 0.1667, 0.1153], ["N", 0.3333, 0.5, 0.1153], ["N", 0.5, 0.8333, 0.1153], ["N", 0.5, 0.3333, 0.1153], ["N", 0.6667, 0.6667, 0.1153], ["N", 0.8333, 1.0, 0.1153], ["N", 0.6667, 0.1667, 0.1153], ["N", 0.8333, 0.5, 0.1153], ["N", 0.0, 0.8333, 0.1153], ["N", 1.0, 0.3333, 0.1153], ["Ga", 0.1667, 0.6667, 0.154], ["Ga", 0.3333, 1.0, 0.154], ["Ga", 0.1667, 0.1667, 0.154], ["Ga", 0.3333, 0.5, 0.154], ["Ga", 0.5, 0.8333, 0.154], ["Ga", 0.5, 0.3333, 0.154], ["Ga", 0.6667, 0.6667, 0.154], ["Ga", 0.8333, 1.0, 0.154], ["Ga", 0.6667, 0.1667, 0.154], ["Ga", 0.8333, 0.5, 0.154], ["Ga", 0.0, 0.8333, 0.154], ["Ga", 1.0, 0.3333, 0.154], ["N", 0.0, 0.5, 0.1667], ["N", 0.1667, 0.8333, 0.1667], ["N", 0.0, 0.0, 0.1667], ["N", 0.1667, 0.3333, 0.1667], ["N", 0.3333, 0.6667, 0.1667], ["N", 0.3333, 0.1667, 0.1667], ["N", 0.5, 0.5, 0.1667], ["N", 0.6667, 0.8333, 0.1667], ["N", 0.5, 0.0, 0.1667], ["N", 0.6667, 0.3333, 0.1667], ["N", 0.8333, 0.6667, 0.1667], ["N", 0.8333, 0.1667, 0.1667], ["Ga", 0.0, 0.5, 0.2054], ["Ga", 0.1667, 0.8333, 0.2054], ["Ga", 0.0, 0.0, 0.2054], ["Ga", 0.1667, 0.3333, 0.2054], ["Ga", 0.3333, 0.6667, 0.2054], ["Ga", 0.3333, 0.1667, 0.2054], ["Ga", 0.5, 0.5, 0.2054], ["Ga", 0.6667, 0.8333, 0.2054], ["Ga", 0.5, 0.0, 0.2054], ["Ga", 0.6667, 0.3333, 0.2054], ["Ga", 0.8333, 0.6667, 0.2054], ["Ga", 0.8333, 0.1667, 0.2054], ["N", 0.1667, 0.6667, 0.218], ["N", 0.3333, 1.0, 0.218], ["N", 0.1667, 0.1667, 0.218], ["N", 0.3333, 0.5, 0.218], ["N", 0.5, 0.8333, 0.218], ["N", 0.5, 0.3333, 0.218], ["N", 0.6667, 0.6667, 0.218], ["N", 0.8333, 1.0, 0.218], ["N", 0.6667, 0.1667, 0.218], ["N", 0.8333, 0.5, 0.218], ["N", 0.0, 0.8333, 0.218], ["N", 1.0, 0.3333, 0.218], ["H", 0.3333, 1.0, 0.2382], ["H", 0.1667, 0.1667, 0.2382], ["H", 0.3333, 0.5, 0.2382], ["H", 0.5, 0.8333, 0.2382], ["H", 0.6667, 0.6667, 0.2382], ["H", 0.6667, 0.1667, 0.2382], ["H", 0.8333, 0.5, 0.2382], ["H", 0.0, 0.8333, 0.2382], ["H", 1.0, 0.3333, 0.2382], ["B", 0.7871, 0.2221, 0.8557], ["O", 0.7792, 0.4795, 0.7886], ["O", 0.8752, 0.0088, 0.9256], ["O", 0.6328, 0.23, 0.7033], ["Ti", 0.9661, 0.3061, 0.7719], ["B", 0.8587, 0.6653, 0.6154], ["O", 0.5972, 0.4716, 0.8822], ["O", 0.2732, 0.9835, 0.7591], ["B", 0.8758, 0.622, 0.7086], ["O", 0.431, 0.9292, 0.9649], ["B", 0.2427, 0.3454, 0.7653], ["O", 0.8664, 0.1707, 0.8496], ["B", 0.3712, 0.5221, 0.9507], ["O", 0.1414, 0.3498, 0.7801], ["O", 0.676, 0.9702, 0.6871], ["O", 0.8328, 0.796, 0.8357], ["O", 0.9509, 0.8087, 0.7542], ["O", 0.7737, 0.6526, 0.7023], ["O", 0.6373, 0.9846, 0.628], ["O", 0.6863, 0.3653, 0.9646], ["B", 0.5063, 0.5397, 0.7605], ["B", 0.9241, 0.9154, 0.8231], ["B", 0.2204, 0.9617, 0.7335], ["B", 0.8717, 0.9631, 0.9507], ["Ti", 0.306, 0.8526, 0.614], ["O", 0.2088, 0.2202, 0.7533], ["O", 0.2054, 0.6765, 0.6927], ["O", 0.6871, 0.8762, 0.7758], ["O", 0.0429, 0.5032, 0.9654], ["O", 0.6329, 0.2441, 0.801], ["O", 0.3065, 0.1717, 0.9661], ["O", 0.3061, 0.3048, 0.7117], ["O", 0.3191, 0.0132, 0.6258], ["O", 0.9737, 0.4181, 0.7441], ["O", 0.1689, 0.1047, 0.623], ["B", 0.5899, 0.0507, 0.6123], ["O", 0.8063, 0.6205, 0.9638], ["O", 0.0248, 0.2396, 0.9076], ["B", 0.6165, 0.2061, 0.7298], ["O", 0.1282, 0.3395, 0.9661], ["B", 0.8507, 0.4086, 0.7367], ["O", 0.9293, 0.0282, 0.626], ["O", 0.5287, 0.4979, 0.5951], ["O", 0.6826, 0.0566, 0.7999], ["O", 0.4386, 0.2373, 0.6848], ["O", 0.4074, 0.8241, 0.6403], ["B", 0.5814, 0.4067, 0.6024], ["O", 0.7314, 0.2847, 0.7452], ["O", 0.3571, 0.5887, 0.6889], ["O", 0.4883, 0.9707, 0.5927], ["O", 0.9564, 0.6326, 0.6229], ["B", 0.7442, 0.0166, 0.7806], ["O", 0.2033, 0.0612, 0.7209], ["O", 0.6687, 0.3954, 0.5859], ["O", 0.0021, 0.9934, 0.9621], ["O", 0.2892, 0.5816, 0.9623], ["O", 0.7271, 0.5509, 0.8402], ["B", 0.7637, 0.3551, 0.7963], ["O", 0.9944, 0.4956, 0.5898], ["O", 0.6025, 0.7105, 0.6924], ["O", 0.7496, 0.8944, 0.9641], ["O", 0.4778, 0.5291, 0.9643], ["B", 0.2791, 0.0967, 0.6123], ["O", 0.6442, 0.8929, 0.7311], ["O", 0.8201, 0.557, 0.8854], ["O", 0.8204, 0.6773, 0.5902], ["Ti", 0.214, 0.3141, 0.9055], ["O", 0.8365, 0.8834, 0.6858], ["B", 0.9382, 0.0972, 0.9049], ["B", 0.6926, 0.5322, 0.7847], ["B", 0.7601, 0.6639, 0.825], ["O", 0.5857, 0.4796, 0.7673], ["B", 0.556, 0.2281, 0.6823], ["O", 0.3191, 0.9892, 0.9298], ["O", 0.4457, 0.8249, 0.7032], ["O", 0.8827, 0.3457, 0.7985], ["B", 0.6315, 0.811, 0.7522], ["B", 0.1027, 0.3211, 0.6116], ["O", 0.6034, 0.2137, 0.6582], ["B", 0.0376, 0.0339, 0.6119], ["B", 0.5392, 0.8502, 0.6364], ["O", 0.7232, 0.6501, 0.7991], ["O", 0.5655, 0.67, 0.75], ["O", 0.1627, 0.6275, 0.6224], ["O", 0.4937, 0.1037, 0.7396], ["B", 0.5954, 0.1087, 0.7955], ["O", 0.2081, 0.1554, 0.9146], ["O", 0.4831, 0.4679, 0.6836], ["Ti", 0.2012, 0.0493, 0.9426], ["B", 0.3494, 0.4121, 0.8504], ["B", 0.4791, 0.5871, 0.6886], ["O", 0.7799, 0.6843, 0.634], ["O", 0.3249, 0.4646, 0.9265], ["B", 0.9514, 0.1339, 0.6431], ["B", 0.9637, 0.859, 0.7762], ["B", 0.4067, 0.335, 0.6931], ["O", 0.8933, 0.1064, 0.6673], ["O", 0.0037, 0.6934, 0.6977], ["B", 0.7293, 0.4912, 0.9524], ["O", 0.2079, 0.8481, 0.721], ["B", 0.7172, 0.5263, 0.8662], ["B", 0.2405, 0.1936, 0.7287], ["O", 0.5699, 0.745, 0.6382], ["O", 0.4666, 0.0246, 0.7848], ["B", 0.3387, 0.7003, 0.695], ["O", 0.0169, 0.9638, 0.589], ["O", 0.1847, 0.8206, 0.5879], ["O", 0.8616, 0.1149, 0.7682], ["O", 0.4197, 0.4651, 0.8307], ["B", 0.413, 0.0399, 0.7618], ["O", 0.6674, 0.8141, 0.5891], ["O", 0.0342, 0.2716, 0.6349], ["O", 0.2675, 0.3552, 0.8709], ["O", 0.9144, 0.0368, 0.8803], ["O", 0.631, 0.1881, 0.6134], ["B", 0.8015, 0.9846, 0.6801], ["B", 0.1401, 0.7408, 0.704], ["O", 0.5617, 0.3526, 0.6274], ["B", 0.7005, 0.5013, 0.9014], ["O", 0.2238, 0.4521, 0.6106], ["B", 0.5982, 0.2526, 0.6334], ["B", 0.9141, 0.0804, 0.8553], ["O", 0.832, 0.5056, 0.7242], ["B", 0.2436, 0.5816, 0.6086], ["O", 0.0638, 0.2526, 0.5879], ["O", 0.6829, 0.4818, 0.9271], ["O", 0.1872, 0.8726, 0.9649], ["Ti", 0.6458, 0.6887, 0.6128], ["B", 0.5872, 0.8794, 0.7062], ["B", 0.7435, 0.7485, 0.6931], ["B", 0.0319, 0.5841, 0.6105], ["O", 0.9866, 0.9197, 0.7992], ["O", 0.7133, 0.2715, 0.8611], ["O", 0.9621, 0.0409, 0.8342], ["O", 0.3659, 0.4652, 0.7623], ["O", 0.3494, 0.1703, 0.5905], ["B", 0.1418, 0.4684, 0.9628], ["O", 0.3399, 0.6802, 0.592], ["B", 0.3202, 0.9255, 0.9528]]}, "definitions": "The barrier for holes is the channel's valence edge less the insulator's, and that for electrons is the insulator's conduction edge less the channel's. By our own rule, the glass's valence edge passes over one filled level for every 20 anions, which in oxides usually puts it 0.2 to 0.7 eV under the highest, and with nitrogen can put it further. Its conduction edge passes over up to as many empty levels that are spread over fewer than ten atoms.", "notes_on_the_results": {"known_limit": "Against 12 measured cases on GaN and SiC, ten of this method's conduction edges were within about 0.8 eV, as often high as low. MgO's was about 3 eV too low, and that of an oxide of Al and Ti 1.5 eV too high. So a change in the barrier for electrons between insulators was no better than predicting none. "}, "run_times": ["r²SCAN and HSE06 on the channel's crystal (4 atoms): 11 s on 16 vCPUs (Intel Xeon).", "melt, quench and vibrations of the glass with PET-MAD, 6 runs (130 atoms): 2,050 to 2,421 s each on 4 vCPUs (Intel Xeon).", "r²SCAN relaxation of the glass in the DFT code, 6 runs (130 atoms): 234 to 874 s each on 16 vCPUs (AMD EPYC).", "levels of the glass in the DFT code, once with HSE06 and twice with dielectric-dependent PBE0, 6 runs (130 atoms): 256 to 439 s each on 16 vCPUs (AMD EPYC).", "melt and quench of the insulator on the channel with PET-MAD, 10 runs (307 atoms): 1,335 to 2,073 s each on 16 vCPUs (AMD EPYC, Intel Xeon).", "r²SCAN relaxation of the stack in the DFT code, 10 runs (397 atoms): 421 to 1,012 s each on 16 vCPUs (AMD EPYC, Intel Xeon)."]}